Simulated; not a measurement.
{"formula": "Ti8CrSb2", "space_group": "Immm", "property": "orbital make-up of the electronic states", "method": {"name": "r²SCAN, with Löwdin's projections of the states", "program": "our DFT code", "known_error": "In our tests on 61 crystals, our DFT code and VASP agreed within 0.05 eV on a centre and 1 point on a share nine times in ten, but another choice of orbitals often changes a share by 10 to 60% of itself, and typically moves a centre by 0.1 eV, or by 0.3 for an early metal's d and 0.7 for a metal's p."}, "notes": ["Our DFT code projects the states on free atoms' orbitals, made orthogonal by Löwdin's method, and our own script averages over energy, so counts and shares are approximate.", "A shell's centre is the mean energy of the middle 80% of its filled states, over all its element's atoms, and its marks are the means around their 10% and 90% points. Its count includes its share of the bonds, so a formally empty shell has one too.", "Energies are from the Fermi level, and states are counted down to −17 eV. A shell may have gaps between its marks, so its centre is a mean and needn't be a level. Weight in a distant band can pull a mark far out, and the centre too.", "Densities of states are of both spins, and are converged to about 5%, except beside narrow peaks and in dips. Those at the Fermi level are averaged over about 0.1 eV, so beside a steep edge they take in its tail.", "The rest of the states lies in shells that aren't named, such as most elements' outer s, or in no orbital, as between the atoms. Most metals' empty p shells aren't projected on, so their neighbours' counts and shares take in part of that weight.", "These states are calculated without spin–orbit coupling, which would split Sb 5p.", "The remaining notes are on the crystal's structure and ground state.", "r²SCAN puts the magnetic metals Cr, Fe and Co too low in energy beside many of their compounds, so one that has been made can seem unstable, most of all where that element is among its competing phases.", "r²SCAN can give a metal moments that are too large, or that the real one lacks, and can choose the wrong order."], "structure": {"cell": {"a": 4.695, "b": 6.166, "c": 13.2}, "sites": [["Ti", "4g", 0, 0.2526, 0], ["Ti", "4i", 0, 0, 0.1701], ["Ti", "8l", 0, 0.239, 0.3712], ["Cr", "2b", 0, 0.5, 0.5], ["Sb", "4j", 0.5, 0, 0.3131]], "relaxed_in": "r²SCAN", "starting_structure": "a calculated one from the Alexandria database"}, "values": {"filled_shells": {"Ti 3d": {"electrons_per_atom": 3.0, "centre_eV": -1.48, "lower_mark_eV": -3.7, "upper_mark_eV": -0.3}, "Cr 3d": {"electrons_per_atom": 5.3, "centre_eV": -1.67, "lower_mark_eV": -2.4, "upper_mark_eV": -0.8}, "Sb 5s": {"electrons_per_atom": 1.5, "centre_eV": -10.8, "lower_mark_eV": -11.3, "upper_mark_eV": -8.5}, "Sb 5p": {"electrons_per_atom": 3.9, "centre_eV": -4.27, "lower_mark_eV": -5.6, "upper_mark_eV": -2.4}}, "states_at_the_fermi_level_per_eV_per_atom": 0.66, "mean_states_per_eV_per_atom_in_ranges_from_the_fermi_level": {"−1.5 to 0 eV": 1.08, "−0.3 to 0 eV": 0.76, "0 to 0.3 eV": 0.8, "0 to 1.5 eV": 1.07}, "shares_at_the_fermi_level_percent": {"Ti 3d": 84, "Cr 3d": 5, "Sb 5p": 2, "the rest": 8}, "states_at_the_fermi_level_per_eV_per_atom_of_its_element": {"Ti 3d": 0.76, "Cr 3d": 0.38, "Sb 5s": 0.008, "Sb 5p": 0.083}}, "ground_state": {"method": "r²SCAN", "program": "our DFT code", "energy_above_hull_meV_per_atom": 85, "magnetic_order": "antiferromagnetic"}, "notes_on_the_results": {"notes": ["Within 1.5 eV of the Fermi level the density of states, per eV and atom and averaged over about 0.1 eV, is highest (1.45) at +1.45 eV. Within 1.5 eV of the Fermi level it is lowest (0.66) at the Fermi level."]}, "run_times": {"this_property": ["Our DFT code, r²SCAN single point with density of states (22 atoms, 144 k-points, 770-point k-mesh for the density of states, spin-polarised): 3.6 min on 16 vCPUs (AMD EPYC)."]}}